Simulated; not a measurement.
{"title": "A matched pair for the selective deposition of HfO₂: Hf(NMe₂)₄, with pyridine as the inhibitor, on oxidised TiN and on HfO₂", "precursor": "Hf(NMe₂)₄ [tetrakis(dimethylamido)hafnium]", "inhibitor": "pyridine", "series": ["Selective deposition: Hf(NMe₂)₄ [tetrakis(dimethylamido)hafnium], after pyridine, on two surfaces. The first is each member in turn, and the second is amorphous HfO₂ with 6.7 OH per nm²", "Selective deposition: Hf(NMe₂)₄ [tetrakis(dimethylamido)hafnium], after each inhibitor, on two surfaces. The first is TiN(111), with a full layer of O in the places of the next N, and H on one O in three, and the second is amorphous HfO₂ with 6.7 OH per nm²"], "method": "Plane-wave PAW DFT, on periodic slabs. Learned potentials quenched any glass and proposed the poses and paths, and r²SCAN+rVV10 refined the lowest, so it gives the structures, bond lengths and charges. The other functionals' energies are single points on those structures, with hybrids only where the slab has a gap. A lower pose or path may exist, and only a few sorts of first reaction were searched. On a layer those were up to three sorts at what is left of the surface, and one attack on the inhibitor.", "known_errors": "Such calculations failed our test of whether they predict a measured selectivity. A kinetic rule, which we fixed beforehand, turned their energies into a call of growth on one surface, on the other, or with no selectivity. It was right for 22 of 50 published cases (44%), where always saying “no selectivity” is right for 25. Of the 25 selective cases it got 6 and had 3 backwards, and it called 9 of the other 25 selective. Where all the functionals agreed it was right for 19 of 38. On 24 further cases it got 11, as does that same guess. This tests the slabs, the energies and that rule together, and says nothing of any one energy's accuracy. The simpler comparisons of rates that are given here weren't tested themselves, and neither they nor the methods' agreement should be read as a forecast of whether or where a film grows. Each surface is one small, ideal patch, which is taken to stay as it is. A rate is that of the most reactive site that was found, however scarce, so a face with few such sites can seem as reactive as one with many. Steps, grain boundaries, dirt, later reactions, the precursor's decomposition in the gas and the growth of nuclei are left out, so a ratio of first steps' rates isn't a film's selectivity. This method's transition states missed our check against measurements: r²SCAN+rVV10 put 18 of 19, mostly of small molecules on silicon and metals, lower against the gas than experiments do, and was off by 0.38 eV on average (76% of their mean size, or 3.7 decades in a rate at 250 °C), and rev-vdW-DF2 by 0.30 eV (59%). A second check judged r²SCAN+rVV10's mean errors by pass marks that we fixed beforehand. Its measurements are mostly of small molecules, and its desorptions mostly of weakly bound ones, near 200 K. The 55 free-energy barriers to desorption from metals were 22% off, mostly too high, which passes, but is no better than guessing one value for all (rev-vdW-DF2 was 30% off, mostly too low, and misses). Without Au and Ag r²SCAN+rVV10's error is 32%, which would miss. The 31 on bare oxides and graphite were 18% off, which passes (rev-vdW-DF2 was 29% off, and misses). The 20 prefactors of desorption were 1.5 decades off, mostly too high, which only just passes, but is no better than guessing one value for all. The 16 free-energy barriers to a first reaction on metals were 26% off, mostly too low, which misses (rev-vdW-DF2 was 26% off, mostly too low, and misses). The 14 free-energy barriers to a layer's decomposition on metals were 51% off, mostly too high, which misses, and is no better than guessing one value for all (rev-vdW-DF2 was 50% off, and misses). The worst was four times too high, in a perfect layer that left its fragments no free site, and 3 more layers gave no value. The 10 chances that a precursor reacts at a collision were 4.2 decades off, too high in 8, which misses, and is no better than guessing one value for all (rev-vdW-DF2 was 4.0 decades off, too high in 8, and misses). About half of those references are our estimates from the dose that saturates a face, whereas the calculation is for its best site. The 12 chances that H₂ or CH₄ reacts at a collision with a metal were 1.6 decades off, too high in 12, which passes (rev-vdW-DF2 was 1.0 decades off, too high in 10, and passes). The 43 full layers' densities were 27% off, which misses. On metals the outcome was right for 42 of 43 molecules that react on heating, and 18 of 27 that leave whole, which misses. Another 5 of its slowest cases hadn't ended. No rate was checked for a precursor of Mo, Ru or Hf, on a native oxide, or for any precursor on a layer. Our oxidised TiN ends in a closed, ordered layer, in which each O is bonded to three Ti, with no terminal OH or open Ti. In r²SCAN+rVV10 at 250 °C, eight inhibitors reacted 3 to 26 decades more slowly on it than on our amorphous TiO₂, so a real, disordered oxide on TiN may be far more reactive.", "definitions": "Energies are electronic ones, in eV, with no zero-point term. A binding energy, a top and a reaction energy count from the surface and the molecule apart, and are negative where they lie lower. A reaction's top is its highest saddle, or what stands in for one, and its products may lie higher still. Its barrier is that top above the whole molecule's bound state, as it's given. No barrier was searched between that state and the gas or a path's start, so the desorption barrier is taken as the binding's size. A reaction's values are those of the site where its path was followed, and its product may lie lower at another. A table of the fastest reaction's rates takes each method's own fastest at each temperature. But on a layer each reaction's way in from the gas was followed too, and gives the top where it's the harder step. A star marks what is bound to the surface, and ·H a molecule or ligand that has taken up a hydrogen.", "rates": {"about": "Rates are by transition-state theory, from each named method's energies on r²SCAN+rVV10's structures, with a value for each temperature. The spread is the range of the methods' logarithms. rev-vdW-DF2 and optB88-vdW are close kin, so their agreement shows little. Gases are ideal, with their translation, rigid rotation, symmetry number and spin. Calculated vibrations are r²SCAN+rVV10's harmonic ones, of the whole molecule and of the surface's light atoms that it engages. A small imaginary one counts as real, and any under 50 cm⁻¹ is raised to that. Estimated vibrations come from a rule of ours, which turns a gas's rigid motions into soft vibrations and is fitted to calculated ones, so their prefactors are only typical ones. On 919 calculated states, most of them outside that fit, it misses the free energy's thermal part by 12% on average (about 13-fold in a rate at 280 °C), and by far more with bulky ligands, so it's shifted to match a like calculated state where there is one. Every site is taken to cover 0.2 nm², to match the calculated one, to ignore its neighbours and to trap each molecule that strikes it while it's empty. Desorption follows from that by detailed balance. “At once” marks a constant over kT/h, about 10¹³ s⁻¹, where this theory fails and no spread is given. A reaction's rate is how fast an unreacted site is converted for good, if that were its only reaction. A product can fall back until its by-product leaves, or until a further step uses it up, which is assumed to take a second. Only the time that a site spends unreacted is counted, so a rate can exceed that step's. A reaction with no barrier, whose product lies below the bound molecule, is taken straight from the gas, with no wait as that molecule, so its rate is an upper limit. The rate includes the wait for a molecule, so it can't exceed the collisions, and methods that all reach that limit may still differ on the barrier. Tunnelling, other conformers and a weakly bound molecule's free gliding are left out, so the spread isn't the whole error. These are single steps on an ideal face, and not rates of growth.", "celsius": [150, 250, 350], "pressures_Pa": {"precursor": 10, "inhibitor": 100}}, "surfaces": {"oxidised TiN": {"is": "TiN(111), with a full layer of O in the places of the next N, and H on one O in three", "note": "The full, ordered layer is an idealised ending.", "work_function_eV": {"r²SCAN+rVV10": 3.53}}, "HfO₂": {"is": "amorphous HfO₂ with 6.7 OH per nm²", "note": "This is one patch of 1.2 nm² of one glass, whose sites differ from each other and from other patches'.", "slab's_band_edges_from_the_vacuum_eV": {"r²SCAN+rVV10": {"highest_filled": -5.69, "lowest_empty": -1.4}, "HSE06-D3(BJ)": {"highest_filled": -6.39, "lowest_empty": -1.07}}}}, "precursor_on_the_clean_surfaces": {"oxidised TiN": {"cell": "0.93 nm², 112 atoms before the gas, 3×3 k-points and 540 eV", "doubts": ["Some of these results are doubtful; see the notes after them."], "whole_molecule": {"held_by": "no bond or hydrogen bond, going by distances", "shortest_distances_Å": {"its H to the face's H": 2.07}, "bader_charge_of_the_bound_molecule_e": 0.02, "binding_energy_eV": {"r²SCAN+rVV10": -0.66, "rev-vdW-DF2": -0.55, "optB88-vdW": -0.79, "spread": "0.24 eV (36%)"}, "vibrations": "calculated", "desorption": {"log10_rate_constant_per_second": {"r²SCAN+rVV10": [11.6, 12.9, "at once"], "rev-vdW-DF2": ["at once", "at once", "at once"], "optB88-vdW": [10.1, 11.7, 12.7]}}}, "fastest_reaction_by_r²SCAN+rVV10_at_250_C": {"equation": "O–H* + Hf(NMe₂)₄ → O–Hf(NMe₂)₃* + HNMe₂, with further changes of bonds", "doubts": ["Some of these results are doubtful; see the notes after them."], "sort": "exchange of its NMe₂ with the face's O–H", "desorption_barrier_of_the_by_product_eV": "The products lie under 0.1 eV higher apart than where the path ended, which may be a strained state.", "vibrations": "calculated", "notes_on_the_results": {"doubts": ["No barrier was found on the path to its product, so its rate is an upper limit.", "Bonds other than its own changed too, and the energies include that.", "On its path the molecule comes near its periodic image, so the values include that contact."]}}, "log10_rate_of_the_fastest_reaction_per_site_per_second": {"r²SCAN+rVV10": [4.1, 4.1, 4.0], "rev-vdW-DF2": [4.1, 4.1, 4.0], "optB88-vdW": [4.1, 4.1, 4.0], "spread": [0.0, 0.0, 0.0]}, "notes_on_the_results": {"doubts": ["The search for poses also met a reacted state (Hf(NMe₂)₄ → HfC₈H₂₄N₄(H₂)*, with what it took from the face in brackets) at about -3.7 eV in r²SCAN+rVV10, below the bound molecule and every product on the surface that is given. No path to it is given, so the molecule may be held more firmly than these values and rates suggest."]}}, "HfO₂": {"cell": "1.19 nm², 105 atoms before the gas, 1×1 k-points and 540 eV", "doubts": ["Some of these results are doubtful; see the notes after them."], "whole_molecule": {"held_by": "1 bond between its Hf and the face's O, 1 bond between its N and the face's Hf and 1 hydrogen bond between its N and the face's H", "shortest_distances_Å": {"its Hf to the face's O": 2.13, "its N to the face's Hf": 2.33, "its N to the face's H": 1.88}, "its_most_stretched_bond": "Hf–N, by 11%", "bader_charge_of_the_bound_molecule_e": 0.07, "binding_energy_eV": {"r²SCAN+rVV10": -2.19, "rev-vdW-DF2": -1.83, "optB88-vdW": -2.14, "HSE06-D3(BJ)": -2.18, "ωB97M-V": -2.24, "spread": "0.41 eV (19%)"}, "vibrations": "calculated", "desorption": {"log10_rate_constant_per_second": {"r²SCAN+rVV10": [-2.5, 2.2, 5.5], "rev-vdW-DF2": [1.7, 5.7, 8.3], "optB88-vdW": [-1.9, 2.7, 5.9], "HSE06-D3(BJ)": [-2.4, 2.3, 5.5], "ωB97M-V": [-3.2, 1.7, 5.0], "spread": [4.9, 4.0, 3.3]}}}, "fastest_reaction_by_r²SCAN+rVV10_at_250_C": {"equation": "O–H* + Hf(NMe₂)₄ → O–Hf(NMe₂)₃* + HNMe₂", "doubts": ["Some of these results are doubtful; see the notes after them."], "sort": "exchange of its NMe₂ with the face's O–H", "lengths_at_its_top_Å": {"O–H, parting": 1.1, "H–N, forming": 1.5, "Hf–O, forming": 2.56}, "barrier_eV": {"r²SCAN+rVV10": 0.13, "rev-vdW-DF2": 0.16, "optB88-vdW": 0.12, "HSE06-D3(BJ)": 0.13, "ωB97M-V": 0.11, "spread": "0.05 eV (38%)"}, "desorption_barrier_of_the_by_product_eV": {"r²SCAN+rVV10": 1.08, "rev-vdW-DF2": 0.94, "optB88-vdW": 1.08, "HSE06-D3(BJ)": 0.92, "ωB97M-V": 1.17, "spread": "0.25 eV (23%)"}, "vibrations": "calculated and estimated", "notes_on_the_results": {"doubts": ["Another proposed path, which might be lower, came to nothing in DFT."]}}, "log10_rate_of_the_fastest_reaction_per_site_per_second": {"r²SCAN+rVV10": [4.1, 4.1, 4.0], "rev-vdW-DF2": [4.1, 4.1, 3.9], "optB88-vdW": [4.1, 4.1, 4.0], "HSE06-D3(BJ)": [4.1, 4.1, 4.0], "ωB97M-V": [4.1, 4.1, 4.0], "spread": [0.0, 0.0, 0.1]}, "other_reactions": [{"equation": "Hf(NMe₂)₄ → HfC₈H₂₄N₄(H)*, with what it took from the face in brackets", "no_result": "DFT followed it, but its top, its product or its rate was unsound, so its values are left out. As calculated it wasn't clearly faster than those that are given, though it might be."}, {"equation": "Hf(NMe₂)₄ → Hf(NMe₂)₃* + NMe₂*", "no_result": "DFT followed it, but its top, its product or its rate was unsound, so its values are left out. As calculated it wasn't clearly faster than those that are given, though it might be."}], "notes_on_the_results": {"doubts": ["The face has rearranged under the bound molecule, in that 1 of its Hf–O bonds parted. The binding includes that, and no barrier to it was searched for."]}}}, "inhibitor_on_the_clean_surfaces": {"oxidised TiN": {"cell": "0.93 nm², 112 atoms before the gas, 3×3 k-points and 540 eV", "whole_molecule": {"held_by": "1 hydrogen bond between its N and the face's H", "shortest_distances_Å": {"its N to the face's H": 1.61}, "bader_charge_of_the_bound_molecule_e": 0.08, "binding_energy_eV": {"r²SCAN+rVV10": -0.82, "rev-vdW-DF2": -0.78, "optB88-vdW": -0.91, "spread": "0.13 eV (16%)"}, "vibrations": "calculated", "desorption": {"log10_prefactor_per_second_at_250_C": 16.5, "log10_rate_constant_per_second": {"r²SCAN+rVV10": [7.7, 9.4, 10.5], "rev-vdW-DF2": [8.2, 9.8, 10.8], "optB88-vdW": [6.6, 8.5, 9.8], "spread": [1.6, 1.3, 1.0]}}}, "fastest_reaction_by_r²SCAN+rVV10_at_250_C": {"equation": "pyridine → C₅H₄N* + H*, by C–H scission", "doubts": ["Some of these results are doubtful; see the notes after them."], "sort": "scission of one of its C–H bonds", "lengths_at_its_top_Å": {"C–H, parting": 1.46, "H–O, forming": 1.16, "C–O, forming": 1.9}, "bader_charge_of_the_gas's_atoms_at_its_end_e": 1.18, "reaction_energy_eV": {"r²SCAN+rVV10": 1.04, "rev-vdW-DF2": 0.93, "optB88-vdW": 0.93, "spread": "0.11 eV (11%)"}, "vibrations": "calculated and estimated", "log10_prefactor_per_second_at_250_C": 12.3, "notes_on_the_results": {"doubts": ["A constrained structure stands in for its transition state, so its rate is rough."]}}, "log10_rate_of_the_fastest_reaction_per_site_per_second": {"r²SCAN+rVV10": [-34.5, -27.7, -23.1], "rev-vdW-DF2": [-33.5, -26.9, -22.4], "optB88-vdW": [-33.0, -26.5, -22.1], "spread": [1.5, 1.2, 1.0]}}, "HfO₂": {"cell": "1.19 nm², 105 atoms before the gas, 1×1 k-points and 540 eV", "whole_molecule": {"held_by": "1 bond between its N and the face's Hf", "shortest_distances_Å": {"its N to the face's Hf": 2.52}, "bader_charge_of_the_bound_molecule_e": 0.04, "binding_energy_eV": {"r²SCAN+rVV10": -1.37, "rev-vdW-DF2": -1.19, "optB88-vdW": -1.4, "HSE06-D3(BJ)": -1.48, "ωB97M-V": -1.47, "spread": "0.29 eV (21%)"}, "vibrations": "calculated", "desorption": {"log10_prefactor_per_second_at_250_C": 17.0, "log10_rate_constant_per_second": {"r²SCAN+rVV10": [2.2, 5.1, 7.0], "rev-vdW-DF2": [4.3, 6.8, 8.4], "optB88-vdW": [1.8, 4.7, 6.7], "HSE06-D3(BJ)": [0.9, 4.0, 6.1], "ωB97M-V": [1.0, 4.1, 6.2], "spread": [3.4, 2.8, 2.3]}}}, "reactions": "None was found, of the sorts that are searched."}}, "inhibitor_layers": {"oxidised TiN": {"no_layer": "No layer was built, since by r²SCAN+rVV10 the whole molecule leaves within a second even at 100 °C, and no reaction that was found would leave a lasting product within an hour at 1 kPa and up to 400 °C."}, "HfO₂": {"form": "a layer of whole pyridine molecules (pyridine → pyridine*)", "doubts": ["Some of these results are doubtful; see the notes after them."], "molecules_in_the_cell": 2, "molecules_per_nm2": 1.7, "height_Å": 3.2, "bonds_to_the_face": {"N–Hf": {"for_each_molecule": 1.0, "mean_Å": 2.47}}, "share_of_the_face_hidden_from_above": 0.38, "widest_opening_from_above_Å": 7.4, "widest_opening_with_one_missing_Å": 9.1, "face's_protons_left_in_the_cell": {"O–H": 8}, "energy_of_adding_the_first_eV": {"r²SCAN+rVV10": -1.37, "rev-vdW-DF2": -1.19, "optB88-vdW": -1.4, "HSE06-D3(BJ)": -1.48, "ωB97M-V": -1.47, "spread": "0.29 eV (21%)"}, "notes_on_the_results": {"doubts": ["By r²SCAN+rVV10 this form wouldn't be taken up in 100 s at 100 Pa and then stay for a second, between 100 and 300 °C, so the layer may not form.", "The layer that we call full hides 38% of the face, not counting the face's own groups, and has an opening 7.4 Å wide. One more molecule can be added, and only our criterion on its energy stops the layer there."]}}}, "precursor_on_a_full_layer": {"HfO₂": "It wasn't calculated, since this layer isn't shown to stay at any of these temperatures, by any of the methods."}, "precursor_on_a_layer_with_one_molecule_missing": {"HfO₂": "It wasn't calculated, since this layer isn't shown to stay at any of these temperatures, by any of the methods."}, "comparison": {"about": "These are calculated steps on ideal slabs, and no forecast of whether or where a film grows, even where the methods agree. A rule that we built on such steps called 22 of 50 published cases of selective deposition rightly (44%), where always saying “no selectivity” gets 25. What follows comes from the same states as the rates above. The precursor's uptake is how often an empty site gains it for at least a second. Where the bound molecule stays that long, every collision is assumed to count, less any that a calculated saddle before that state turns back. Otherwise it's the collisions times the chance of its likeliest reaction that leaves its central atom there. It has a range where a product can fall back or carry that atom off, or where the whole molecule, if it ignored its neighbours, would fill most sites but leaves within a second, as the further step that uses that state up takes a second or no time. Where r²SCAN+rVV10 has a by-product leave within that second, its calculated exit is the further step, and gives no range. By our own criterion the inhibitor stays where a lone molecule takes the layer's form within 100 s at 100 Pa, and then can't return to the gas within a second. A form that loses an H to a metal, or an acidic one to a bare metallic nitride's N or a metal's adsorbed O (whose hop to the metal is assumed), stays instead unless it's over 0.2 eV uphill in free energy, with that H adsorbed or gone as H₂ at 0.1 Pa, and always where we lack the H's energy. The layer is then taken to be complete, unless heat removes one of its molecules, or takes one over the top of a scission on a metal (other than a β hydrogen's), within a second, which may only thin it, and the precursor then has no rate. Nor has it where a form that wouldn't last crosses such a top, or loses one of two fragments other than H, sooner than it returns to the gas. Otherwise, where no form stays the surface is taken to be clean, though a few molecules may still break there, and where only another form does, whose layer wasn't calculated, the precursor has no rate. A layer is full by our own cut-off on what a further molecule gains, and a missing molecule's site is as it was before the inhibitor came. Further bonds, cross-links and reactions of a molecule's leftover ligands are left out, and only a few sorts of loss were searched. A form that has given off a by-product is assumed not to return, though on a hydroxylated oxide it might, by taking a neighbouring OH's proton.", "the_inhibitor's_fate": {"oxidised TiN": {"r²SCAN+rVV10": ["reacts too slowly to stay", "reacts too slowly to stay", "reacts too slowly to stay"], "rev-vdW-DF2": ["reacts too slowly to stay", "reacts too slowly to stay", "reacts too slowly to stay"], "optB88-vdW": ["reacts too slowly to stay", "reacts too slowly to stay", "reacts too slowly to stay"]}, "HfO₂": {"r²SCAN+rVV10": ["doesn't stay", "doesn't stay", "doesn't stay"], "rev-vdW-DF2": ["doesn't stay", "doesn't stay", "doesn't stay"], "optB88-vdW": ["doesn't stay", "doesn't stay", "doesn't stay"], "HSE06-D3(BJ)": ["doesn't stay", "doesn't stay", "doesn't stay"], "ωB97M-V": ["doesn't stay", "doesn't stay", "doesn't stay"]}}, "log10_of_the_precursor's_uptake_on_oxidised TiN_over_that_on_HfO₂": {"without the inhibitor": {"r²SCAN+rVV10": [0.0, 0.0, 0.0], "rev-vdW-DF2": [0.0, 0.0, 0.2], "optB88-vdW": [0.0, 0.0, 0.0], "spread": [0.0, 0.0, 0.2]}}, "at_250_C": {"the inhibitor": "By r²SCAN+rVV10, on oxidised TiN the inhibitor reacts too slowly to stay, and on HfO₂ it doesn't stay. On oxidised TiN that is the result of our closed, ordered layer of O, and a disordered oxide may well take the inhibitor up.", "without the inhibitor": "By r²SCAN+rVV10, on oxidised TiN the precursor is taken up by reacting (O–H* + Hf(NMe₂)₄ → O–Hf(NMe₂)₃* + HNMe₂, with further changes of bonds), at about 10^4 s⁻¹. On oxidised TiN DFT didn't search for a barrier on the way to that path's start, so the rate may be too high. On HfO₂ the precursor is taken up by reacting (O–H* + Hf(NMe₂)₄ → O–Hf(NMe₂)₃* + HNMe₂), at about 10^4 s⁻¹. Its calculated uptake is within tenfold on the two by all 3 methods. It's over 1 s⁻¹ on both by all 3 methods."}}}